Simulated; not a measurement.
{"formula": "Ba2Te3O10", "space_group": "C2/m", "property": "spin–orbit splittings at the band edges", "method": {"name": "r²SCAN with spin–orbit coupling", "program": "dft", "known_error": "In our tests on 11 semiconductors with no atom heavier than tellurium, r²SCAN's split-off energies were typically 5% under the measured ones (in Carrier and Wei, arXiv:cond-mat/0403409), while its gaps are usually too narrow, and its spin splittings have had only one test against measurement (Sakano et al., arXiv:1205.3005)."}, "notes": ["The bands, and so the gap, were made self-consistent with spin–orbit coupling, with no atom moved.", "The crystal has an inversion, which with time reversal keeps every level twofold, so no band's spins are split.", "Coordinates of k are in the reciprocal axes of the conventional cell."], "values": {"r²SCAN_gap_without_the_coupling_eV": 0.68, "r²SCAN_gap_with_the_coupling_eV": 0.68, "valence_top_at": "zone-boundary point k = (0, 0, 0.5)", "conduction_bottom_at": "Γ", "valence_spin_splitting_meV": 0, "valence_spin_splitting_coefficient_α_eV_Å": 0, "conduction_spin_splitting_meV": 0, "conduction_spin_splitting_coefficient_α_eV_Å": 0}, "structure": {"cell": {"a": 18.703, "b": 5.958, "c": 8.649, "beta": 111.46}, "sites": [["Ba", "4i", 0.1209, 0, 0.7309], ["Ba", "4i", 0.2095, 0, 0.3071], ["Te", "4g", 0, 0.2541, 0], ["Te", "4i", 0.3205, 0, 0.9939], ["Te", "4i", 0.4211, 0, 0.5321], ["O", "4e", 0.25, 0.25, 0], ["O", "4h", 0, 0.2922, 0.5], ["O", "4i", 0.0246, 0, 0.1595], ["O", "4i", 0.274, 0, 0.7647], ["O", "4i", 0.3572, 0, 0.2289], ["O", "4i", 0.468, 0, 0.7601], ["O", "8j", 0.1133, 0.2474, 0.0104], ["O", "8j", 0.1475, 0.2657, 0.4998]], "relaxed_in": "r²SCAN", "starting_structure": "a calculated one from the Alexandria database"}, "ground_state": {"method": "r²SCAN", "program": "dft", "energy_above_hull_meV_per_atom": 102, "magnetic_order": "none"}, "notes_on_the_results": {"notes": ["Without the coupling, neither edge is a threefold level that lies clear of the other bands, so no split-off energy is given.", "The remaining notes are on the crystal's structure and ground state.", "At its size, the gap in r²SCAN is typically 20 to 40% too narrow, by our tests, and can be under half the real one."]}, "run_times": {"this_property": ["r²SCAN+SOC single point with band energies (30 atoms, 50 k-points, with a search for the band edges over many further k-points): 52 s on 16 vCPUs (Intel Xeon)."]}}